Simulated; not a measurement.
{"property": "core-level binding energies and their shifts (XPS)", "surface": "bare W(110)", "species": "NH2 (amino radical), after a reaction on the surface. It is split into NH (bonded to the surface's W) and H (bonded to the surface's W). Within the adsorbate 1 N–H bond opened.", "structure_from": "r²SCAN+rVV10 in our DFT code relaxed it, after a search with a learned potential. That search was for the whole adsorbate and met this product on the way, so other products may lie lower, and the barrier to it wasn't calculated. In that functional it lies at -4.99 eV from the clean slab and the free adsorbate.", "series": ["Core levels of the products of the adsorption of NHx on bare W(110), changing the number of H", "Core levels of the products of the adsorption of the radicals CH3, NH2, OH and F on bare W(110), changing the element", "Core levels of the products of the adsorption of NH2 on the close-packed faces of bare metals, changing the metal", "Core levels of the products of the adsorption of NH2 on the metals, nitrides and oxides that meet in selective deposition, changing the surface"], "slab": "The slab was cut from the bulk crystal, with 4 atomic layers. The lowest 2 are held at the bulk's places. Here its cell has 64 W, N and 2 H in all, on 1.13 nm², which makes 0.88 of the added species per nm².", "definition": "A binding energy is the energy that takes one electron out of that atom's core shell, with the other electrons relaxed and the nuclei held, as in the main line of an X-ray photoelectron spectrum (XPS). It counts from the Fermi level. For a shift from a gas, the clean face's work function is added. A shift is this line less the other, so that a positive one is a higher binding energy. Its initial-state part is the change in the depth of the shell's Kohn–Sham level without a hole, and its final-state part is the rest, which is negative where the hole is better screened. Satellites, multiplets and vibrations are left out.", "method": "Plane-wave PAW DFT in VASP 6.6.1, in r²SCAN, RPBE and PBEsol, all on that one structure, with a cutoff of 450 eV, real-space projectors, Gaussian smearing of 0.15 eV, a Γ-centred 3×3 mesh, and the Coulomb kernel cut off across the vacuum. The PAW files are W_sv_GW, N_GW and H. Each energy is the difference of two self-consistent total energies, with and without the hole (ΔSCF). The hole is spherical and has no spin, and the rest of the core is frozen. The runs have no spin. The electron goes to the Fermi level. Our own classical correction, for a charge and its mirror image with the calculated dipole, takes out the repulsion of the hole's periodic images. Charges are Bader's, from critic2, and count the hole's own. They're only a rough guide to a shift, since a hole makes its atom's basin swell, and the border between two atoms of one element moves easily. So a species' gain of Bader electrons overstates what the hole draws from the slab, most of all where its atom is bonded to the surface. A bond here is a distance within about 0.4 Å of the sum of two covalent radii.", "scale": "The calculation gives only differences, so each functional is made to match one measured line of each element, which no shift depends on: N 1s at 405.52 eV in NH3 gas (as given by Jana and Herbert, 2023); W 4f7/2 at 31.4 eV from the Fermi level in tungsten (as given by the X-Ray Data Booklet).", "known_errors": "Our lab check was on faces of metals, clean and with atoms or small molecules. r²SCAN missed 19 measured shifts of the substrate's own top atoms by 0.07 eV on average, or 20% of their mean size (RPBE by 0.06 eV and PBEsol by 0.06 eV), and by 0.1 at most, and had the right sign in 15 of the 15 of 0.2 eV or more. It missed 34 binding energies by 0.20 eV on average, or 0.05% (RPBE by 0.26 eV and PBEsol by 0.27 eV), and by 0.7 at most. In a change of those from one species or surface to another it missed by 0.29 eV, or 23% of the changes' mean size. That met our own marks. It had no case like this one, with such a species on this sort of substrate, so these values' errors may be larger. On the molecules by which we chose the PAW files, r²SCAN's shifts differed on average from those of all-electron PySCF, whose whole core relaxes, by 0.04 eV for N (1%; 8 molecules; 0.02 eV in the final-state part alone) and 0.07 eV for W (1%; 4 molecules; 0.03 eV in the final-state part alone). In tests on Al, Cu or Ru, a line moved by 0.02 eV on average and 0.07 at most with the holes twice as far apart, at the same coverage (6 holes, in PBEsol); by 0.01 eV on average and 0.02 at most with a finer k-mesh (6 holes, in PBEsol); by 0.04 eV on average and 0.14 at most with a cutoff of 600 eV and exact projectors (6 holes, in r²SCAN). At the top of a tall species the holes' distance moved one by 0.11 eV. No thicker slab of a metal was tested. No shift of a surface species from a free molecule was checked against measurements, and such a one also has the error of the face's vacuum level. The lines are for this coverage, and include the field of the species in the other cells. In three PBEsol tests outside metals, a quarter of the coverage moved a line by 0.14 to 0.37 eV, or 14 to 27% of the species' change to the vacuum level. A line also depends on its structure: bonds 0.02 Å shorter moved one molecule's Hf 4f by 0.22 eV.", "substrate": {"about": "Its own lines are of a hole in a supercell of 64 atoms of the bulk crystal, at the slab's calculated lattice. The scales' crystals have lattices of their own, so even a pure metal's line can differ a little from the one that sets its scale.", "binding_energy_eV": {"W 4f7/2": {"r²SCAN": 31.39, "RPBE": 31.39, "PBEsol": 31.39}}, "clean_face's_work_function_eV": {"r²SCAN": 4.92, "RPBE": 4.68, "PBEsol": 4.92}, "work_function_with_the_species_in_r²SCAN_eV": 4.6}, "lines": [{"line": "N 1s", "atom": "N1", "which_is": "N in NH, bonded to H, and to 3 W of the surface", "atoms_like_it_with_itself": 1, "bond_lengths_ang": {"H": [1.02], "surface W": [2.07, 2.09, 2.13]}, "height_over_the_clean_face's_outermost_heavy_atom_ang": 1.3, "binding_energy_eV": {"r²SCAN": 397.44, "RPBE": 397.52, "PBEsol": 397.67}, "shifts": [{"from": "free NH3's N bonded to 3 H", "eV": {"r²SCAN": -3.17, "RPBE": -3.32, "PBEsol": -2.93}, "initial-state_part_in_r²SCAN_eV": 1.89, "final-state_part_in_r²SCAN_eV": -5.06}], "in_r²SCAN": {"bader_charge_without_and_with_the_hole_e": [-1.46, -1.34], "species'_gain_of_bader_electrons_with_the_hole": 0.69, "correction_for_the_hole's_images_already_included_eV": 0.0}}, {"line": "W 4f7/2", "atom": "W2", "which_is": "surface W bonded to H and 10 W, and to N of the species", "atoms_like_it_with_itself": 1, "bond_lengths_ang": {"H": [1.91], "W": "2.72 to 3.18", "species N": [2.13]}, "height_over_the_clean_face's_outermost_heavy_atom_ang": 0.1, "binding_energy_eV": {"r²SCAN": 31.42, "RPBE": 31.41, "PBEsol": 31.4}, "shifts": [{"from": "the substrate's own line", "eV": {"r²SCAN": 0.03, "RPBE": 0.01, "PBEsol": 0.01}, "initial-state_part_in_r²SCAN_eV": 0.17, "final-state_part_in_r²SCAN_eV": -0.14}], "in_r²SCAN": {"bader_charge_without_and_with_the_hole_e": [0.44, -0.13], "correction_for_the_hole's_images_already_included_eV": 0.0}}, {"line": "W 4f7/2", "atom": "W3", "which_is": "surface W bonded to H and 10 W", "atoms_like_it_with_itself": 2, "bond_lengths_ang": {"H": [1.99], "W": "2.68 to 3.16"}, "height_over_the_clean_face's_outermost_heavy_atom_ang": 0.0, "binding_energy_eV": {"r²SCAN": 31.23, "RPBE": 31.22, "PBEsol": 31.23}, "shifts": [{"from": "the substrate's own line", "eV": {"r²SCAN": -0.16, "RPBE": -0.17, "PBEsol": -0.16}, "initial-state_part_in_r²SCAN_eV": 0.01, "final-state_part_in_r²SCAN_eV": -0.17}], "in_r²SCAN": {"bader_charge_without_and_with_the_hole_e": [0.07, -0.51], "correction_for_the_hole's_images_already_included_eV": 0.0}}, {"line": "W 4f7/2", "atom": "W4", "which_is": "surface W bonded to 10 W, and to N of the species", "atoms_like_it_with_itself": 2, "bond_lengths_ang": {"W": "2.68 to 3.18", "species N": [2.07]}, "height_over_the_clean_face's_outermost_heavy_atom_ang": 0.0, "binding_energy_eV": {"r²SCAN": 31.23, "RPBE": 31.23, "PBEsol": 31.23}, "shifts": [{"from": "the substrate's own line", "eV": {"r²SCAN": -0.16, "RPBE": -0.17, "PBEsol": -0.16}, "initial-state_part_in_r²SCAN_eV": -0.02, "final-state_part_in_r²SCAN_eV": -0.14}], "in_r²SCAN": {"bader_charge_without_and_with_the_hole_e": [0.32, -0.25], "range_of_the_like_atoms'_initial-state_shifts_from_this_one_eV": [0.0, 0.17], "correction_for_the_hole's_images_already_included_eV": 0.0}}], "agreement_of_the_functionals": {"shifts_whose_sign_they_agree_on": 3, "shifts_whose_sign_they_disagree_on": 0, "other_shifts_within_0.1_eV_of_zero_in_one_or_more": 1, "their_mean_span": "0.10 eV, or 12% of the shifts' mean size"}, "clean_face's_top_atoms'_binding_energies_in_r²SCAN_eV": ["W bonded to 10 W, 0.0 Å deep: 31.16", "W bonded to 14 W, 2.2 Å deep: 31.40"], "structure": {"about": "In Å, with z along the outward normal. The atoms with lines are numbered, and the rest of the species and the slab's nearest atoms follow.", "cell_ang": [[10.951, 0.0, 0.0], [-3.65, 10.325, 0.0], [0.0, 0.0, 19.0]], "atoms": ["N1 0.00 0.00 0.00", "W2 -1.45 -0.96 -1.22", "W3 -4.19 -0.93 -1.27", "W4 1.33 -0.98 -1.24", "H -0.08 0.04 1.01", "H -2.77 -0.07 -0.16", "W 0.37 1.64 -1.23", "W -3.28 0.34 -3.44", "W 2.19 -3.52 -1.29", "W 4.02 -0.93 -1.29", "W 0.37 -2.24 -3.45", "W 2.20 0.35 -3.44", "W -5.11 -2.24 -3.46", "W -0.53 0.34 -3.43", "W -0.54 -3.53 -1.30", "W -2.37 -2.24 -3.46", "W -3.27 -3.52 -1.30", "W -5.12 1.65 -1.29", "W -2.44 1.70 -1.27", "W 3.11 -2.24 -3.46", "W -6.02 0.34 -3.46", "W -6.01 -3.52 -1.29", "W 3.12 1.64 -1.30"]}, "run_times": ["the ground state of a slab in VASP, in PBEsol and then RPBE and then r²SCAN (67 atoms): 4,862 s on 16 vCPUs (AMD EPYC).", "a core hole of a slab in VASP, in PBEsol and then RPBE and then r²SCAN, 4 runs (67 atoms): 4,797 to 9,523 s each on 16 vCPUs (AMD EPYC)."]}